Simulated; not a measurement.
{"formula": "Rb2CrBr4Cl2", "space_group": "Cmme", "property": "relaxed structure and formation energy", "method": {"name": "r²SCAN+U+rVV10 (U = 1 eV on Cr)", "program": "dft", "known_error": "On oxides and halides with a U in our tests, it missed measured formation enthalpies by 0.03 eV per atom and volumes by 2% on average. Its competing phases and elements may have used any of our builds. Put on one zero, their energies agreed within 0.13 meV per atom in nine of ten, but about one magnetic run in fifty ended in another state."}, "notes": ["A learned potential took the relaxation's first steps, and DFT finished it. No distortion of lower symmetry was looked for, except any that an order of spins or orbitals brings, so the crystal may be unstable against one.", "The hull is built from a list of measured and predicted phases of these elements, in the same method. Most of those were relaxed by a learned potential and then loosely by DFT, which in a few left the potential's cell as it was.", "The energies of the metals with a U, and of O₂, F₂ and Cl₂, each have a shift that is fitted to measured formation enthalpies.", "A label such as Rb1 counts that element's sites, in the structure's order.", "The formation energy is relative to bcc Rb, Cr's fitted energy, solid Br₂ and Cl₂'s fitted energy.", "Our list of phases has no other structure of this formula, so none was compared.", "Its gap is called direct or indirect in the zone of the magnetic cell, which is twice as large as the crystal's primitive cell and folds its bands.", "In our tests on five chlorides and bromides, the gap in r²SCAN with a U was up to 1.5 eV too narrow.", "r²SCAN+U+rVV10 can choose the wrong magnetic order, or give one to a crystal that really has none."], "caution": "Some of these results are doubtful; see the notes after them.", "values": {"formation_energy_eV_per_atom": -1.442, "energy_above_hull_meV_per_atom": 66, "band_gap_eV": 0.06, "gap_is_direct": false, "least_direct_gap_eV": 0.16, "density_g_per_cm3": 3.95, "volume_Å3_per_atom": 28.67, "magnetic_order": "antiferromagnetic", "kind_of_order_is_decided_in_this_method": true, "net_moment_μB_per_formula_unit": 0.0, "dimensions_of_bonding": 3, "is_polar": false, "nearest_neighbours_Å": {"Cr–Cl": 2.35, "Cr–Br": 2.47, "Rb–Cl": 3.39}, "neighbours": {"Rb1": "4 Cl at 3.39 Å and 8 Br (4 at 3.65 and 4 at 3.66 Å) [RbCl₄Br₈ cuboctahedron]", "Rb2": "4 Cl at 3.53 Å and 8 Br (4 at 3.65 and 4 at 3.66 Å) [RbCl₄Br₈ cuboctahedron]", "Cr": "2 Cl at 2.35 Å and 4 Br (1 at 2.47, 2 at 2.49 and 1 at 2.52 Å) [CrCl₂Br₄ octahedron, angles 87 to 93°]", "Br1, Br2 and Br3": "1 Cr at 2.47 to 2.52 Å and 4 Rb at 3.65 to 3.66 Å", "Cl": "1 Cr at 2.35 Å and 4 Rb (2 at 3.39 and 2 at 3.53 Å)"}, "lowest_mixture_of_other_formulas": [{"formula": "Rb3Cr2Br9", "space_group": "P6_3/mmc", "share_of_atoms": 0.432, "formation_energy_eV_per_atom": -1.465, "structure_is_by_analogy": true}, {"formula": "Rb3Cr2Cl9", "space_group": "P6_3/mmc", "share_of_atoms": 0.346, "formation_energy_eV_per_atom": -1.846, "structure_is_by_analogy": true}, {"formula": "RbBr3", "space_group": "Pnma", "share_of_atoms": 0.222, "formation_energy_eV_per_atom": -1.063, "structure_is_by_analogy": true}], "energy_above_that_mixture_meV_per_atom": 66}, "structure": {"cell": {"a": 9.763, "b": 10.902, "c": 9.697}, "sites": [["Rb", "4a", 0.25, 0, 0], ["Rb", "4b", 0.25, 0, 0.5], ["Cr", "4g", 0, 0.25, 0.2359], ["Br", "4g", 0, 0.25, 0.4956], ["Br", "4g", 0, 0.25, 0.9813], ["Br", "8n", 0.2458, 0.25, 0.7503], ["Cl", "8m", 0, 0.0341, 0.2399]], "relaxed_in": "r²SCAN+U+rVV10 (U = 1 eV on Cr)", "before_relaxation": {"source": "a calculated one from the Alexandria database", "space_group": "I4/mmm", "cell": {"a": 7.191, "c": 11.029}, "sites": [["Rb", "4d", 0, 0.5, 0.25], ["Cr", "2a", 0, 0, 0], ["Br", "8h", 0.2444, 0.2444, 0], ["Cl", "4e", 0, 0, 0.2112]]}}, "notes_on_the_results": {"notes": ["The crystal's relaxation began in space group I4/mmm with 9 atoms in the primitive cell, and didn't keep that symmetry.", "The pattern of the opposed spins is in doubt, since the order that was lowest in rougher runs seems to lack a change of structure by which the ground state gained.", "Against the structure on which the magnetic orders were first compared, the lowest one's relaxation shifts atoms by up to 0.14 Å.", "Occupations of the d shells' natural orbitals, out of 1 for each spin, with U = 1 eV on Cr: Cr, majority 0.99 × 2, 0.92, 0.46, 0.41 and minority 0.27 × 2, 0.08 × 3.", "The electrons with a U may settle in several states, and this is the lowest that a search found in this cell."]}, "run_times": {"relaxation_and_ground_state": ["The learned potential PET-OMat, first guess at the structure, which DFT may not use (9 atoms): 6 s on 4 vCPUs (AMD EPYC).", "r²SCAN+U+rVV10 single point, 13 runs (spin-polarised): from 16 s (9 atoms, 75 k-points, light settings) to 47 s (9 atoms, 75 k-points) on 4 vCPUs (Intel Xeon), summing to 6.5 min.", "r²SCAN+U+rVV10 single point, 16 runs (spin-polarised): from 10 s (36 atoms, 9 k-points, light settings) to 2.0 min (36 atoms, 128 k-points) on 16 vCPUs (Intel Xeon), summing to 8.7 min.", "r²SCAN+U+rVV10 search for the lowest filling of the orbitals, 2 runs (spin-polarised, light settings): 48 s (9 atoms, 2×2×2 k-mesh) and 2.7 min (36 atoms, 4 k-points) on 4 vCPUs (Intel Xeon).", "r²SCAN+U+rVV10 relaxation, 3 runs (spin-polarised): from 20 s (9 atoms, 144 k-points, 5 steps) to 90 s (36 atoms, 48 k-points, 6 steps) on 16 vCPUs (Intel Xeon), summing to 3.3 min.", "r²SCAN+U+rVV10 single point (9 atoms, 75 k-points, light settings): 26 s on 4 vCPUs (Intel Xeon).", "r²SCAN+U+rVV10 single point with band energies, 3 runs (36 atoms, 128 k-points, spin-polarised): from 89 s (bands at 17 k-points) to 1.9 min (bands at 40 k-points) on 16 vCPUs, summing to 4.9 min.", "Together these used 5.2 vCPU-hours."]}}